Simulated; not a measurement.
{"formula": "SrTa2O6", "space_group": "C2/m", "property": "electronic permittivity and Born charges", "method": {"name": "HSE06 perturbation theory, with the ions held, on the structure from r²SCAN", "program": "dft", "known_error": "In our tests of HSE06 on 19 crystals without moments, the electronic permittivity was typically 2% from the measured one, and at worst 35% too low."}, "notes": ["The indices and the reflectance, at normal incidence, hold well below the gap and above the vibrations, and the polarisability is by Clausius and Mossotti's relation. A single permittivity is a mean over directions, and the single index and the reflectance follow from the mean electronic permittivity. The principal indices are listed lowest first, and the birefringence is their spread.", "Tensors have x along a and y in the plane of a and b, and a Born tensor is that of the atom at its site's listed position, with a row for each direction of the field. An element's sites are numbered in the structure's order.", "The structure's stability wasn't tested in HSE06.", "The values leave out spin–orbit coupling.", "The remaining notes are on the crystal's structure and ground state.", "In a wide-gap oxide of Ti, V, Nb, Ta, Mo or W, the gap in r²SCAN is typically 0 to 15% below the measured edge of absorption, by our tests."], "values": {"electronic_permittivity": 3.45, "refractive_index": 1.86, "principal_refractive_indices": [1.774, 1.861, 1.935], "birefringence": 0.162, "reflectance_below_the_gap": 0.09, "electronic_polarisability_Å3_per_formula_unit": 14.2, "electronic_permittivity_tensor": [[3.61, 0, 0.25], [0, 3.46, 0], [0.25, 0, 3.28]], "born_charges_e": [{"site": "Sr", "mean": 2.74, "tensor": [[2.54, 0, -0.16], [0, 2.47, 0], [0.35, 0, 3.21]]}, {"site": "Ta", "mean": 5.42, "tensor": [[5.95, 0, 0.99], [0, 5.85, 0], [0.58, 0, 4.45]]}, {"site": "O1", "mean": -2.15, "tensor": [[-3.54, 0, -0.2], [0, -1.02, 0], [-0.17, 0, -1.89]]}, {"site": "O2", "mean": -2.53, "tensor": [[-1.94, 0, 0.53], [0, -4.48, 0], [0.5, 0, -1.16]]}, {"site": "O3", "mean": -2.11, "tensor": [[-1.74, 0, -1.24], [0, -1.59, 0], [-1.08, 0, -2.99]]}]}, "structure": {"cell": {"a": 9.982, "b": 3.864, "c": 7.558, "beta": 114.86}, "sites": [["Sr", "2a", 0, 0, 0], ["Ta", "4i", 0.1762, 0, 0.6171], ["O", "4i", 0.0129, 0, 0.6752], ["O", "4i", 0.3005, 0, 0.4363], ["O", "4i", 0.3258, 0, 0.8604]], "relaxed_in": "r²SCAN", "starting_structure": "a calculated one from the Alexandria database"}, "ground_state": {"method": "r²SCAN", "program": "dft", "energy_above_hull_meV_per_atom": 54, "magnetic_order": "none"}, "notes_on_the_results": {"notes": ["The remaining notes are on the crystal's structure and ground state.", "The crystal lies 54 meV per atom above another structure of this formula, a measured one (COD 1534928) in space group Pnma."]}, "run_times": {"this_property": ["HSE06 single point (9 atoms, 24 k-points): 9 s on 16 vCPUs (AMD EPYC).", "HSE06 DFPT permittivity and Born charges with their ground state (9 atoms, 24 k-points, 96-point k-mesh for the field's response in a reduced basis, 320-point k-mesh for the sum of the electric susceptibility, 18-point k-mesh for the exact exchange in that response): 20 min on 32 vCPUs (AMD EPYC).", "Together these used 11 vCPU-hours."]}}